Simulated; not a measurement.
{"formula": "BaCu6As2", "space_group": "P4/mmm", "property": "electron–phonon coupling and superconductivity", "method": {"name": "An attempt at harmonic phonons and their coupling to the electrons by linear response in r²SCAN, without spin–orbit coupling", "program": "dft", "known_error": "In our tests, several metals that have been made had an imaginary phonon in PBEsol, and of the 48 that didn't, three had one in r²SCAN."}, "values": {"electron_phonon_coupling_lambda": null, "superconducting_temperature_K": null}, "structure": {"cell": {"a": 4.158, "c": 8.801}, "sites": [["Ba", "1a", 0, 0, 0], ["Cu", "1b", 0, 0, 0.5], ["Cu", "1d", 0.5, 0.5, 0.5], ["Cu", "4i", 0, 0.5, 0.3429], ["As", "2h", 0.5, 0.5, 0.2032]], "relaxed_in": "r²SCAN", "starting_structure": "a calculated one from the Materials Project"}, "ground_state": {"method": "r²SCAN", "program": "dft", "energy_above_hull_meV_per_atom": 14, "magnetic_order": "none"}, "notes_on_the_results": {"notes": ["No value is given. In r²SCAN it has an imaginary harmonic phonon, of 3.5i meV at Γ. The crystal may distort, or be held by its atoms' own motion, or the functional may be wrong. A mode this small can also come from too few k-points. Over the two modes of that frequency, Cu has 90% of the atoms' mean square displacement and As 10%. That displacement is 100% in the plane of a and b. Of the mean square motion between Cu and its nearest neighbours (Cu and As), nearly all is across the bonds."]}, "run_times": {"this_property": ["r²SCAN single point, 2 runs (9 atoms): 8 s (64 k-points) and 24 s (576 k-points) on 4 vCPUs (AMD EPYC).", "r²SCAN relaxation (9 atoms, 294 k-points, 5 steps): 25 s on 4 vCPUs (AMD EPYC).", "r²SCAN relaxation (9 atoms, 576 k-points, 5 steps): 13 s on 16 vCPUs (AMD EPYC).", "r²SCAN DFPT electron–phonon coupling with its ground state, Boltzmann resistivity and Eliashberg equations, stopped early after an imaginary phonon (9 atoms, 216 k-points, 8-point q-mesh): 83 s on 60 vCPUs (Intel Xeon).", "Together these used 90 vCPU-minutes."]}}